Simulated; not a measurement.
{"property": "adsorption energy", "adsorbate": "SiH3(NMe2)", "adsorbate_name": "(dimethylamino)silane", "adsorbate_formula": "C2H9NSi", "surface": "bare Rh(111)", "series": ["Adsorption of the dimethylaminosilanes on bare Rh(111), changing the number of amino groups", "Adsorption of the monoaminosilanes on bare Rh(111), changing the amino group", "Adsorption of SiH3(NMe2) on the close-packed faces of bare metals, changing the metal"], "definition": "The energy of the slab with one adsorbate, less those of the relaxed clean slab and the free adsorbate, so that a negative one means binding. It has no zero-point, thermal or spin–orbit term.", "method": "Plane-wave PAW DFT, with a dipole correction and Gaussian smearing of 0.2 eV, extrapolated to none. r²SCAN+rVV10 relaxed the slabs at a cutoff of 570 eV with a shifted 2×2 mesh, and their energies are single points with a Γ-centred 3×3 mesh. rev-vdW-DF2 and vdW-DF2 each relaxed the lowest structure and its references again, with no search of its own (so a looser form may be lower in it) and with the slab scaled to its own lattice, at 510 eV (570 for vdW-DF2). The free adsorbate is in a box, at Γ with 0.01 eV of smearing, relaxed from a conformer that the learned potential OrbMol chose. The DFT code's cutoffs are the middle of a smooth edge, and its single points have its search for lower electronic states. The slab's runs have no spin, though r²SCAN+rVV10 would lower the clean one's free energy at this smearing by 0.10 eV by making it magnetic, which is probably an artefact.", "slab": "The slab was cut from the bulk crystal, with 4 atomic layers. The lowest 2 are held at the bulk's places. Its cell has 64 Rh, and one adsorbate on one side, which is 1.01 per nm².", "search": "The learned potential PET-MAD with D3 and another learned potential proposed poses from 240 starts and 48 further moves. DFT took a few steps in 8 trials, and went on to relax 4. The search was for the whole molecule, and didn't look for its reactions, whose products may lie much lower. Starts were put in contact, so a barrier may lie between the gas and a structure here.", "known_errors": "Against 21 measured energies of atoms, CH₃, CO and NO on late transition metals, most at a higher coverage than ours, r²SCAN+rVV10 failed our check. It missed them by 0.55 eV on average (23% of their mean), always binding too strongly, and changes between like cases by 0.14 eV (38%). The other methods' errors in the energies were 20% in rev-vdW-DF2, 8% in vdW-DF2 and 8% in RPBE. For CO and NO alone r²SCAN+rVV10's error was 51%, and it put CO on another site on 4 of 5 metals where it is measured on top. None of those adsorbates had Si. Against the RPA on its own structures, on Cu, Ru, Mo and TiN, r²SCAN+rVV10 bound molecules more strongly by 0.42 eV on average (44%, in 38 cases), and atoms and radicals by 0.45 eV (12%, in 17). rev-vdW-DF2 did so by 21% and 13%. In 70 random cases, two searches that were at least as thorough as this one differed by over 0.05 eV in five (by up to 1.2 eV, or about 50%), and in a sixth only one of them found a minimum with the molecule whole. So a lower structure is missed in a few per cent or more. In 25 cases, 1.3 to 2 times the area moved the energy by 0.02 eV on average (1%), and 0.19 at most. On ten metallic faces two more held layers moved CO's and O's energies by 0.06 eV on average (2%), and by 0.13 at most.", "outcome": "No start stayed whole when DFT relaxed it, even one that began with no bond to the surface, so there is no value for the whole adsorbate. The rest is for the lowest product of those starts or of the same at other sites, which needn't be the lowest that there is.", "energy_of_that_product_eV": {"r²SCAN+rVV10": -4.53, "rev-vdW-DF2": -4.06, "vdW-DF2": -2.4}, "agreement": "The 3 functionals agree on the sign. They span 2.13 eV, or 47% of r²SCAN+rVV10's value.", "in_r²SCAN+rVV10": {"geometry": {"about": "A bond here is a distance within 0.4 Å of the sum of two covalent radii, or 0.3 Å with H.", "binding": "It is split into C2H6NSi (bonded to the surface's Rh) and 3 × H (bonded to the surface's Rh). Within the adsorbate 3 Si–H bonds opened.", "bonds_to_the_surface": {"adsorbate Si (which had bonds to 3 H and 1 N) to surface Rh": {"ang": [2.27, 2.27, 2.3], "bond_index_ICOBI": [0.63, 0.62, 0.56]}, "adsorbate H (which had bonds to 1 Si) to surface Rh": {"ang": [1.77, 1.79, 1.8, 1.86, 1.86, 1.87, 1.87, 1.88, 1.88], "bond_index_ICOBI": [0.28, 0.27, 0.26, 0.22, 0.22, 0.22, 0.21, 0.21, 0.21]}}, "height_of_its_lowest_Si_over_the_outermost_Rh_ang": 1.69, "its_most_changed_bonds_free_and_adsorbed_ang": {"Si–N": [[1.717, 1.686]]}, "largest_move_in_the_slab_but_for_H_ang": {"Rh": 0.11}, "shortest_distance_to_its_periodic_images_ang": 5.31}, "rVV10's_term_within_the_whole_eV": -0.49, "bader_charges_e": {"net_on_the_adsorbate's_atoms": 0.65, "at_its_closest_bonds_before_and_after": {"adsorbate Si (which had bonds to 3 H and 1 N)": [2.9, 1.92], "adsorbate H (which had bonds to 1 Si)": [-0.7, -0.18], "surface Rh": [-0.06, -0.36]}}, "dipole_of_the_free_adsorbate_debye": 1.03, "work_function_clean_and_covered_eV": [5.23, 4.28], "d_band_centre_of_the_clean_site_from_the_fermi_level_eV": {"Rh": -1.91}, "other_relaxed_structures": [{"binding": "It is split into C2H7NSi (bonded to the surface's Rh) and 2 × H (bonded to the surface's Rh). Within the adsorbate 2 Si–H bonds opened.", "energy_from_the_same_zero_eV": -4.14}], "structure": {"about": "In Å, from the slab's nearest atom, with z along the outward normal.", "cell_ang": [[10.714, 0.0, 0.0], [-5.357, 9.279, 0.0], [0.0, 0.0, 27.0]], "adsorbate": ["Si -1.36 0.81 1.62", "H 1.30 -0.75 0.95", "H -1.38 3.92 0.93", "H -4.09 -0.76 0.92", "C -2.09 1.82 4.07", "N -1.38 0.81 3.30", "C -0.76 -0.23 4.09", "H -1.41 2.34 4.75", "H -2.90 1.37 4.66", "H -2.53 2.56 3.40", "H -0.01 0.19 4.77", "H -1.51 -0.77 4.68", "H -0.25 -0.95 3.44"], "nearest_atoms_of_the_slab": ["Rh 0.00 0.00 0.00", "Rh -1.39 2.40 -0.01", "Rh -2.76 0.01 -0.02", "Rh -5.44 0.04 -0.08", "Rh -4.06 -2.33 -0.08", "Rh -2.75 4.69 -0.08", "Rh -0.01 4.69 -0.08", "Rh 2.67 0.04 -0.08", "Rh 1.31 -2.33 -0.08", "Rh -6.74 -2.29 -0.10", "Rh 1.33 2.36 -0.10", "Rh -1.38 -2.33 -0.10", "Rh -4.10 2.37 -0.10", "Rh -5.39 -1.52 -2.25", "Rh -1.38 5.43 -2.25", "Rh -4.04 0.80 -2.26", "Rh -2.71 3.11 -2.26", "Rh -2.71 -1.52 -2.25", "Rh -0.04 3.11 -2.25", "Rh 1.29 0.80 -2.25", "Rh -0.04 -1.52 -2.26", "Rh 2.64 -1.52 -2.26", "Rh -1.38 0.80 -2.23"]}}, "as_the_other_functionals_relaxed_it": {"rev-vdW-DF2": {"lattice_longer_by_percent": 0.6, "bond_from_its_Si_to_Rh_ang": 2.28}, "vdW-DF2": {"lattice_longer_by_percent": 4.3, "bond_from_its_Si_to_Rh_ang": 2.32}}, "orbital_levels_from_the_vacuum_eV": {"about": "An empty level within 1.2 eV of the vacuum is left out.", "r²SCAN+rVV10": {"free_adsorbate": {"highest_filled": -5.36}}}, "runs_below": "They are those on the slab with its adsorbate, and any that ran out of memory. The references' had like inputs, and are left out with their warnings. The first steps were stopped after six on purpose, which the DFT code can call a failure.", "run_times": ["relaxations with a learned potential, and not DFT (77 atoms): 33 s on one shared H100.", "search for poses with the learned potential PET-MAD-S 1.6.0 and D3 (77 atoms): 796 s on 16 vCPUs (Intel Xeon).", "r²SCAN+rVV10 first steps from several poses in the DFT code, 3 runs (77 atoms): 308 to 1,138 s each on 8 vCPUs (AMD EPYC, Intel Xeon).", "r²SCAN+rVV10 relaxation, 4 runs (77 atoms): 1,136 to 1,553 s each on 8 vCPUs (AMD EPYC, Intel Xeon).", "r²SCAN+rVV10 single point, 2 runs (77 atoms): 462 to 1,146 s each on 8 vCPUs (AMD EPYC, Intel Xeon).", "rev-vdW-DF2 relaxation (77 atoms): 225 s on 8 vCPUs (AMD EPYC).", "rev-vdW-DF2 single point (77 atoms): 199 s on 8 vCPUs (Intel Xeon).", "vdW-DF2 relaxation (77 atoms): 248 s on 8 vCPUs (AMD EPYC).", "vdW-DF2 single point (77 atoms): 237 s on 8 vCPUs (Intel Xeon)."]}